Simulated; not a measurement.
{"material": "P4/mbm Nb₃B₂(110) on Pm-3m YZn(111)", "family": "joints between two conductors", "design": {"substrate": "YZn", "film": "Nb3B2", "fit": 1}, "method": "One abrupt interface between two stoichiometric slabs in vacuum, at 0 K, with the film strained to the substrate. Indices are on the axes of each space group's standard setting. Each crystal was relaxed beforehand in r²SCAN+rVV10 in VASP. The learned potential PET-MAD ranked its faces and endings, and with D3 chose the arrangement, and but for magnetic metals and some other magnets set the film's thinning and inner displacements and each slab's far face, which DFT holds as they are. r²SCAN+rVV10 in our DFT code (PAW, 480 eV, dipole correction) relaxed up to 6 Å on each side of the interface, and the same atoms of each slab alone, for up to three pairs of endings. The values are those of the pair with the highest work of separation less the cost of its two cuts, which is the potential's less what the bare slabs gain in DFT.", "check_against_measurements": {"summary": "The works were compared with published values for 30 pairs. The 6 pairs of solid elements, whose values rest on estimated surface energies, were 0.27 J/m² off (root mean square), but the 24 of a metal on a carbide, nitride or boride, mostly measured as liquid drops and then raised by 28% (the median by which the solid metals' calculated surface energies exceed their liquids' measured surface tensions), were 1.3 J/m² too high on average, and their differences hardly beat predicting none (1.15 against 1.26 J/m²). The work functions of 41 faces, nearly all of elements, were 0.31 eV off, and 0.11 eV too low on average. Works between other compounds, and the distance, are unchecked. About a fifth of the library was added after this comparison: most of its magnets, ordered alloys and semimetals, every crystal of over 24 atoms, and those with Pr, Nd or a noble gas.", "properties": {"work of separation": {"bar": "missed, with an error in a change of 1.18 J/m², against a bar of 0.45 and 1.44 for predicting no change", "least_change_taken_as_resolved": "1.45 J/m²"}, "contact potential": {"bar": "missed, with an error in a change of 0.41 eV, against a bar of 0.30 and 0.82 for predicting no change", "least_change_taken_as_resolved": "0.45 eV"}}}, "warnings": ["Nothing tests how far the two crystals would react in time, or whether this interface could be grown. Other faces, endings or oxygen contents can give very different values."], "caution": "Some of these results are doubtful; see the notes after them.", "substrate": {"formula": "YZn", "space_group": "Pm-3m", "lattice_lengths_A": [3.553, 3.553, 3.553], "face": "(111)", "cells_in_the_ending": 1, "outer_planes_before_relaxing": "Zn, Y at 1.0 Å, Zn at 2.1 Å", "on_the_relaxed_bare_face": "each element's outermost atom lies at a depth of 0.0 Å for Zn and 0.7 Å for Y", "bare_work_function_eV": 3.81}, "film": {"formula": "Nb3B2", "space_group": "P4/mbm", "lattice_lengths_A": [6.195, 6.195, 3.289], "face": "(110)", "cells_in_the_ending": 1, "outer_planes_before_relaxing": "B, Nb₂B₂ at 0.9 Å, B at 1.8 Å, Nb at 2.5 Å", "on_the_relaxed_bare_face": "each element's outermost atom lies at a depth of 0.0 Å for B and 0.7 Å for Nb", "note": "The lattice lengths are the unstrained crystal's, and the bare levels the strained film's.", "bare_work_function_eV": 4.77}, "fit": "3 cells of Nb₃B₂(110) on 4 of YZn(111), with [1-10] along [1-21], in 87.5 Å² and 138 atoms; the film is strained by +1.8% and −0.7% in the plane and −0.2% along its normal", "values": {"work_of_separation_J_per_m2": 3.69, "shortest_distance_across_A": 2.21, "contact_potential_eV": 0.96}, "standard_errors": {}, "definitions": {"work_of_separation_J_per_m2": "The energy to part the interface into two relaxed slabs, with the film still strained.", "shortest_distance_across_A": "The shortest distance between an atom of the substrate and one of the film.", "contact_potential_eV": "The film's work function less the substrate's, on the bare faces that join."}, "search": ["the learned potential PET-MAD, with D3's dispersion, relaxed 64 placings of 6 pairs of endings, and has a work of separation of 3.85 J/m² for this one", "YZn ends, before relaxing and in one cell of its face, in Zn, Y at 1.0 Å, Zn at 2.1 Å", "Nb₃B₂ ends, before relaxing and in one cell of its face, in B, Nb₂B₂ at 0.9 Å, B at 1.8 Å, Nb at 2.5 Å"], "other_endings": ["in the same DFT with Nb₃B₂ ending in Nb, Nb at 0.6 Å, B at 1.3 Å, Nb₂B₂ at 2.2 Å (the cut goes through a plane of Nb₂, and leaves it partly filled, with Nb), which ranks 0.17 J/m² behind: contact potential −0.10 eV and work of separation 3.62 J/m², with a bare work function of 3.71 eV for Nb₃B₂ and B–Zn nearest across (its joined cell's furthest atom, of Zn, moved 3.71 Å; less sure, for a rearranged joined cell)", "in the same DFT with YZn ending in Y, Zn at 1.0 Å, Y at 2.1 Å, which ranks 0.29 J/m² behind: contact potential +2.21 eV and work of separation 3.41 J/m², with a bare work function of 2.56 eV for YZn and B–Zn nearest across (its joined cell's furthest atom, of Zn, moved 3.26 Å; less sure, for a rearranged joined cell and a slab that may have changed form)"], "bonding": "shortest distance across 2.21 Å (B–Zn, the film's atom first); contacts within 1.17 times their covalent radii and 0.7 Å of both atoms' shortest: B–Zn 10.3 per nm² at 2.21–2.38 Å, B–Y 12.6 per nm² at 2.49–2.91 Å, Nb–Zn 10.3 per nm² at 2.64–2.86 Å, Nb–Y 1.1 per nm² at 3.16 Å", "structure": {"cell_A": [[0.0, 8.703, 0.0], [-10.049, 0.0, 0.0], [0.0, 0.0, 38.4]], "symbols": "Y Zn Y Zn Y Zn Y Zn Y Zn Y Zn Y Zn Y Zn Y Zn Y Zn Y Zn Y Zn Y Zn Y Zn Y Zn Y Zn Y Zn Y Zn Y Zn Y Zn Y Zn Y Zn Y Zn Y Zn Nb Nb Nb Nb B Nb Nb B B B Nb Nb Nb Nb B Nb Nb B B B Nb Nb Nb Nb B Nb Nb B B B Nb Nb Nb Nb B Nb Nb B B B Nb Nb Nb Nb B Nb Nb B B B Nb Nb Nb Nb B Nb Nb B B B Nb Nb Nb Nb B Nb Nb B B B Nb Nb Nb Nb B Nb Nb B B B Nb Nb Nb Nb B Nb Nb B B B", "substrate_atoms": 48, "positions_from_the_learned_potential_A": [[-5.03, 8.7, 7.13], [-5.03, 2.9, 8.02], [-2.51, 1.45, 9.07], [-5.02, 0.0, 10.09], [-5.03, 2.9, 11.14], [-2.51, 1.45, 12.15], [-4.9, 8.66, 13.23], [-5.01, 2.95, 14.11], [-2.54, 1.54, 15.22], [-5.04, 0.13, 16.62], [-5.14, 3.08, 17.08], [-2.21, 2.99, 17.76], [-7.54, 4.35, 7.13], [-7.54, 7.25, 8.02], [-5.02, 5.8, 9.07], [-7.53, 4.35, 10.09], [-7.54, 7.25, 11.14], [-5.02, 5.8, 12.15], [-7.49, 4.26, 13.27], [-7.51, 7.17, 14.01], [-5.28, 6.1, 15.6], [-7.28, 5.02, 17.67], [-8.79, 7.53, 18.13], [-5.53, 7.4, 18.71], [-0.0, 8.7, 7.13], [-0.0, 2.9, 8.02], [-7.53, 1.45, 9.07], [-10.05, 0.0, 10.09], [-0.0, 2.9, 11.14], [-7.54, 1.45, 12.15], [-0.1, 8.68, 13.09], [-10.04, 2.86, 14.15], [-7.48, 1.09, 15.03], [-0.22, 0.04, 15.94], [-9.32, 2.81, 17.08], [-7.1, 1.09, 17.95], [-2.52, 4.35, 7.13], [-2.51, 7.25, 8.02], [-10.05, 5.8, 9.07], [-2.51, 4.35, 10.09], [-2.51, 7.25, 11.14], [-0.0, 5.8, 12.15], [-2.56, 4.45, 13.25], [-2.45, 7.2, 14.66], [-9.83, 5.83, 15.2], [-2.46, 4.85, 16.19], [-2.42, 7.58, 18.06], [-0.58, 5.25, 17.98], [-5.54, 3.13, 31.27], [-3.87, 5.29, 30.92], [-3.87, 0.98, 30.92], [-5.55, 7.48, 30.11], [-3.87, 3.13, 29.56], [-5.54, 4.68, 28.64], [-5.54, 1.58, 28.64], [-3.87, 6.55, 28.69], [-3.87, 8.41, 28.69], [-3.87, 3.13, 27.72], [-5.55, 7.48, 27.1], [-3.87, 0.95, 26.48], [-3.87, 5.31, 26.48], [-5.54, 3.13, 25.86], [-3.87, 7.48, 25.23], [-5.55, 0.33, 24.32], [-5.55, 5.93, 24.31], [-3.87, 2.21, 24.33], [-3.87, 4.05, 24.33], [-3.87, 7.48, 23.4], [-5.55, 3.13, 22.76], [-3.89, 5.3, 22.14], [-3.86, 0.96, 22.15], [-5.55, 7.49, 21.55], [-3.86, 3.13, 20.96], [-5.52, 4.68, 19.9], [-5.46, 1.58, 19.97], [-3.88, 6.59, 20.07], [-3.86, 8.39, 20.1], [-3.85, 3.13, 19.26], [-8.89, 3.13, 31.27], [-7.22, 5.29, 30.92], [-7.22, 0.98, 30.92], [-8.9, 7.48, 30.11], [-7.22, 3.13, 29.56], [-8.89, 4.68, 28.64], [-8.89, 1.58, 28.64], [-7.22, 6.55, 28.69], [-7.22, 8.41, 28.69], [-7.22, 3.13, 27.72], [-8.89, 7.48, 27.1], [-7.22, 0.95, 26.48], [-7.22, 5.31, 26.48], [-8.89, 3.13, 25.86], [-7.22, 7.48, 25.23], [-8.9, 0.33, 24.31], [-8.89, 5.93, 24.3], [-7.22, 2.21, 24.31], [-7.22, 4.05, 24.31], [-7.23, 7.48, 23.39], [-8.89, 3.13, 22.74], [-7.2, 5.29, 22.11], [-7.21, 0.96, 22.11], [-8.89, 7.47, 21.48], [-7.19, 3.12, 20.85], [-8.88, 4.65, 19.97], [-8.91, 1.59, 19.98], [-7.22, 6.58, 20.04], [-7.21, 8.4, 20.02], [-7.19, 3.1, 19.07], [-2.19, 3.13, 31.27], [-0.52, 5.29, 30.92], [-0.52, 0.98, 30.92], [-2.2, 7.48, 30.11], [-0.52, 3.13, 29.56], [-2.19, 4.68, 28.64], [-2.19, 1.58, 28.64], [-0.52, 6.55, 28.69], [-0.52, 8.41, 28.69], [-0.52, 3.13, 27.72], [-2.2, 7.48, 27.1], [-0.52, 0.95, 26.48], [-0.52, 5.31, 26.48], [-2.2, 3.13, 25.86], [-0.52, 7.48, 25.23], [-2.19, 0.33, 24.31], [-2.19, 5.93, 24.31], [-0.52, 2.21, 24.31], [-0.52, 4.05, 24.31], [-0.52, 7.48, 23.39], [-2.19, 3.13, 22.76], [-0.52, 5.31, 22.12], [-0.52, 0.95, 22.12], [-2.2, 7.47, 21.5], [-0.54, 3.14, 20.94], [-2.27, 4.69, 20.0], [-2.19, 1.58, 19.99], [-0.55, 6.59, 19.94], [-0.55, 8.35, 20.0], [-0.55, 3.16, 19.23]], "relaxed_positions_A": [[-5.03, 8.7, 7.13], [-5.03, 2.9, 8.02], [-2.51, 1.45, 9.07], [-5.02, 0.0, 10.09], [-5.03, 2.9, 11.14], [-2.51, 1.45, 12.15], [-4.92, 8.68, 13.24], [-5.01, 2.97, 14.09], [-2.53, 1.56, 15.19], [-5.15, 0.06, 16.55], [-5.11, 3.01, 17.09], [-2.24, 3.02, 17.79], [-7.54, 4.35, 7.13], [-7.54, 7.25, 8.02], [-5.02, 5.8, 9.07], [-7.53, 4.35, 10.09], [-7.54, 7.25, 11.14], [-5.02, 5.8, 12.15], [-7.48, 4.3, 13.2], [-7.52, 7.25, 14.06], [-5.24, 6.01, 15.55], [-7.28, 4.91, 17.7], [-8.76, 7.49, 18.14], [-5.51, 7.4, 18.71], [-0.0, 8.7, 7.13], [-0.0, 2.9, 8.02], [-7.53, 1.45, 9.07], [-10.05, 0.0, 10.09], [-0.0, 2.9, 11.14], [-7.54, 1.45, 12.15], [-0.08, 8.67, 13.07], [-10.06, 2.86, 14.13], [-7.51, 1.22, 15.04], [-0.22, -0.06, 15.91], [-9.44, 2.72, 17.12], [-7.12, 1.09, 17.98], [-2.52, 4.35, 7.13], [-2.51, 7.25, 8.02], [-10.05, 5.8, 9.07], [-2.51, 4.35, 10.09], [-2.51, 7.25, 11.14], [0.0, 5.8, 12.15], [-2.55, 4.45, 13.17], [-2.38, 7.18, 14.59], [-9.79, 5.76, 15.21], [-2.37, 4.76, 16.11], [-2.43, 7.57, 18.08], [-0.59, 5.23, 18.01], [-5.55, 3.13, 31.32], [-3.87, 5.29, 30.97], [-3.87, 0.98, 30.98], [-5.55, 7.48, 30.16], [-3.87, 3.13, 29.61], [-5.55, 4.68, 28.69], [-5.55, 1.58, 28.7], [-3.87, 6.55, 28.74], [-3.87, 8.41, 28.74], [-3.87, 3.13, 27.78], [-5.55, 7.48, 27.15], [-3.87, 0.95, 26.53], [-3.87, 5.31, 26.53], [-5.55, 3.13, 25.92], [-3.87, 7.48, 25.28], [-5.55, 0.33, 24.36], [-5.55, 5.93, 24.36], [-3.87, 2.21, 24.37], [-3.87, 4.04, 24.36], [-3.87, 7.48, 23.45], [-5.55, 3.13, 22.78], [-3.89, 5.3, 22.19], [-3.87, 0.95, 22.21], [-5.55, 7.48, 21.57], [-3.88, 3.12, 21.01], [-5.52, 4.67, 19.93], [-5.46, 1.57, 20.02], [-3.87, 6.59, 20.09], [-3.87, 8.38, 20.12], [-3.85, 3.13, 19.29], [-8.89, 3.13, 31.32], [-7.22, 5.29, 30.97], [-7.22, 0.98, 30.98], [-8.9, 7.48, 30.16], [-7.22, 3.13, 29.61], [-8.9, 4.68, 28.69], [-8.9, 1.58, 28.7], [-7.22, 6.55, 28.74], [-7.22, 8.41, 28.74], [-7.22, 3.13, 27.78], [-8.9, 7.48, 27.15], [-7.22, 0.95, 26.53], [-7.22, 5.31, 26.53], [-8.9, 3.13, 25.92], [-7.22, 7.48, 25.28], [-8.9, 0.32, 24.35], [-8.9, 5.93, 24.35], [-7.23, 2.21, 24.35], [-7.23, 4.04, 24.35], [-7.23, 7.48, 23.44], [-8.89, 3.13, 22.78], [-7.21, 5.29, 22.16], [-7.22, 0.96, 22.16], [-8.89, 7.47, 21.52], [-7.19, 3.11, 20.88], [-8.88, 4.64, 20.0], [-8.92, 1.58, 20.02], [-7.23, 6.57, 20.06], [-7.22, 8.39, 20.04], [-7.21, 3.09, 19.1], [-2.2, 3.13, 31.32], [-0.52, 5.29, 30.97], [-0.52, 0.98, 30.98], [-2.2, 7.48, 30.16], [-0.52, 3.13, 29.61], [-2.2, 4.68, 28.69], [-2.2, 1.58, 28.7], [-0.52, 6.55, 28.74], [-0.52, 8.41, 28.74], [-0.52, 3.13, 27.78], [-2.2, 7.48, 27.15], [-0.52, 0.95, 26.53], [-0.52, 5.31, 26.53], [-2.2, 3.13, 25.92], [-0.52, 7.48, 25.28], [-2.19, 0.32, 24.36], [-2.2, 5.93, 24.36], [-0.52, 2.21, 24.35], [-0.52, 4.05, 24.35], [-0.52, 7.48, 23.43], [-2.2, 3.13, 22.79], [-0.52, 5.31, 22.17], [-0.53, 0.94, 22.16], [-2.2, 7.47, 21.54], [-0.54, 3.14, 20.97], [-2.29, 4.69, 20.04], [-2.21, 1.58, 20.0], [-0.55, 6.59, 19.96], [-0.54, 8.34, 20.01], [-0.57, 3.17, 19.26]], "largest_force_eV_per_A": 0.017}, "notes_on_the_results": {"warnings": ["The joined cell has rearranged, moving an atom of Zn in YZn by 1.7 Å, and another search could end elsewhere."]}, "run_times": ["structure search with the learned potential PET-MAD and D3 (138 atoms): 364 s on 16 vCPUs (Intel Xeon).", "r²SCAN+rVV10 relaxation of a slab in our DFT code, 7 runs (48 to 138 atoms): 36 to 407 s each on 16 vCPUs (AMD EPYC, Intel Xeon).", "r²SCAN+rVV10 single point of a slab in our DFT code, 7 runs (48 to 138 atoms): 36 to 538 s each on 16 vCPUs (Intel Xeon)."]}